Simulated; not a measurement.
{"formula": "Re2O7", "space_group": "P2_12_12_1", "property": "electric field gradients and quadrupole couplings", "method": {"name": "r²SCAN+rVV10", "program": "dft", "known_error": "In our tests on 74 crystals, 83 quadrupole couplings of various elements lay typically 10% from the measured ones, and within 25% four times in five, though small ones can be far off."}, "notes": ["The gradients are for atoms at rest. Vzz is the tensor's principal value of largest size. A coupling is the size of eQVzz/h, for the isotope's tabulated quadrupole moment Q (Stone, IAEA, INDC(NDS)-0833, 2021). A site's number counts its element's sites in the structure's order. The gradients are calculated with harder PAW data than usual, which can change the gradients at elements other than Re by about a tenth.", "Spin–orbit coupling is left out, which can move the gradients at and beside Re. In our tests it moved some heavy elements' by next to nothing, and Bi's in Bi₂Se₃ by over half.", "The remaining notes are on the crystal's structure and ground state.", "The gap in r²SCAN+rVV10 is typically 20 to 30% too narrow, by our tests.", "With spin–orbit coupling a gap in r²SCAN+rVV10 is usually too narrow, so it needn't be nearer the real one than the gap without."], "caution": "Some of these results are doubtful; see the notes after them.", "structure": {"cell": {"a": 5.391, "b": 12.309, "c": 15.021}, "sites": [["Re", "4a", 0.0758, 0.2341, 0.1339], ["Re", "4a", 0.0767, 0.4805, 0.8735], ["Re", "4a", 0.1671, 0.0282, 0.8564], ["Re", "4a", 0.1775, 0.7771, 0.1353], ["O", "4a", 0.018, 0.2563, 0.272], ["O", "4a", 0.0229, 0.5072, 0.738], ["O", "4a", 0.0259, 0.2133, 0.0242], ["O", "4a", 0.0173, 0.4479, 0.9809], ["O", "4a", 0.0471, 0.7296, 0.0404], ["O", "4a", 0.0315, 0.9854, 0.9518], ["O", "4a", 0.0597, 0.294, 0.6551], ["O", "4a", 0.0715, 0.0451, 0.3401], ["O", "4a", 0.2295, 0.0844, 0.6266], ["O", "4a", 0.2349, 0.8341, 0.3611], ["O", "4a", 0.2364, 0.409, 0.3825], ["O", "4a", 0.2124, 0.6214, 0.3415], ["O", "4a", 0.214, 0.8702, 0.6602], ["O", "4a", 0.2612, 0.3457, 0.1339]], "relaxed_in": "r²SCAN+rVV10", "starting_structure": "a measured one from the Crystallography Open Database"}, "values": {"sites": {"Re1": {"Vzz_1e21_V_per_m2": 16.1, "asymmetry": 0.45, "Vzz_axis": "at 67° to its shortest bond (to O)", "isotope": "187Re", "quadrupole_coupling_size_MHz": 755, "highest_NQR_line_MHz": 218}, "Re2": {"Vzz_1e21_V_per_m2": 17.7, "asymmetry": 0.54, "Vzz_axis": "at 59° to its shortest bond (to O)", "isotope": "187Re", "quadrupole_coupling_size_MHz": 832, "highest_NQR_line_MHz": 238}, "Re3": {"Vzz_1e21_V_per_m2": 17.6, "asymmetry": 0.48, "Vzz_axis": "at 12° to its shortest bond (to O)", "isotope": "187Re", "quadrupole_coupling_size_MHz": 828, "highest_NQR_line_MHz": 239}, "Re4": {"Vzz_1e21_V_per_m2": 17.7, "asymmetry": 0.17, "Vzz_axis": "towards a neighbouring O", "isotope": "187Re", "quadrupole_coupling_size_MHz": 831, "highest_NQR_line_MHz": 248}, "O1": {"Vzz_1e21_V_per_m2": 6.92, "asymmetry": 0.19, "isotope": "17O", "quadrupole_coupling_size_MHz": 4.28, "highest_NQR_line_MHz": 1.28}, "O2": {"Vzz_1e21_V_per_m2": 7.29, "asymmetry": 0.18, "isotope": "17O", "quadrupole_coupling_size_MHz": 4.51, "highest_NQR_line_MHz": 1.35}, "O3": {"Vzz_1e21_V_per_m2": 4.06, "asymmetry": 0.15, "isotope": "17O", "quadrupole_coupling_size_MHz": 2.51, "highest_NQR_line_MHz": 0.75}, "O4": {"Vzz_1e21_V_per_m2": 4.08, "asymmetry": 0.33, "isotope": "17O", "quadrupole_coupling_size_MHz": 2.52, "highest_NQR_line_MHz": 0.741}, "O5": {"Vzz_1e21_V_per_m2": -2.21, "asymmetry": 0.82, "isotope": "17O", "quadrupole_coupling_size_MHz": 1.37, "highest_NQR_line_MHz": 0.373}, "O6": {"Vzz_1e21_V_per_m2": -2.23, "asymmetry": 0.62, "isotope": "17O", "quadrupole_coupling_size_MHz": 1.38, "highest_NQR_line_MHz": 0.388}, "O7": {"Vzz_1e21_V_per_m2": -3.57, "asymmetry": 0.41, "isotope": "17O", "quadrupole_coupling_size_MHz": 2.21, "highest_NQR_line_MHz": 0.643}, "O8": {"Vzz_1e21_V_per_m2": -3.63, "asymmetry": 0.47, "isotope": "17O", "quadrupole_coupling_size_MHz": 2.25, "highest_NQR_line_MHz": 0.649}, "O9": {"Vzz_1e21_V_per_m2": 7.54, "asymmetry": 0.31, "isotope": "17O", "quadrupole_coupling_size_MHz": 4.67, "highest_NQR_line_MHz": 1.37}, "O10": {"Vzz_1e21_V_per_m2": 7.53, "asymmetry": 0.36, "isotope": "17O", "quadrupole_coupling_size_MHz": 4.66, "highest_NQR_line_MHz": 1.36}, "O11": {"Vzz_1e21_V_per_m2": 3.52, "asymmetry": 0.59, "isotope": "17O", "quadrupole_coupling_size_MHz": 2.18, "highest_NQR_line_MHz": 0.617}, "O12": {"Vzz_1e21_V_per_m2": 5.75, "asymmetry": 0.56, "isotope": "17O", "quadrupole_coupling_size_MHz": 3.56, "highest_NQR_line_MHz": 1.01}, "O13": {"Vzz_1e21_V_per_m2": 5.51, "asymmetry": 0.56, "isotope": "17O", "quadrupole_coupling_size_MHz": 3.41, "highest_NQR_line_MHz": 0.97}, "O14": {"Vzz_1e21_V_per_m2": 3.52, "asymmetry": 0.56, "isotope": "17O", "quadrupole_coupling_size_MHz": 2.18, "highest_NQR_line_MHz": 0.62}}}, "ground_state": {"method": "r²SCAN+rVV10", "program": "dft", "energy_above_hull_meV_per_atom": 0, "magnetic_order": "none"}, "notes_on_the_results": {"notes": ["By Löwdin's projections, Re2's d orbitals hold 4.52 electrons, and dxy + dx²−y² − (dxz + dyz)/2 − dz² is +0.06, with z along the axis of Vzz; Re3's d orbitals hold 4.56 electrons, and dxy + dx²−y² − (dxz + dyz)/2 − dz² is +0.01, with z along the axis of Vzz; Re4's d orbitals hold 4.55 electrons, and dxy + dx²−y² − (dxz + dyz)/2 − dz² is +0.01, with z along the axis of Vzz. These counts move charge from anions to cations, so they compare only between sites with like neighbours, and to about 0.03 electron. A positive imbalance makes Vzz more positive, but uneven p orbitals, which aren't counted, often outweigh it.", "Where the asymmetry is near 1, Vzz's sign and axis say little.", "The remaining notes are on the crystal's structure and ground state.", "The ground state's band edges weren't searched for again with spin–orbit coupling, so its gap with that may be too wide."]}, "run_times": {"this_property": ["r²SCAN+rVV10 single point with electric field gradients (72 atoms, 40 k-points, 800 eV cutoff): 9.6 min on 16 vCPUs (Intel Xeon).", "r²SCAN+rVV10 single point (72 atoms, 40 k-points): 3.8 min on 16 vCPUs (Intel Xeon).", "Together these used 3.6 vCPU-hours."]}}